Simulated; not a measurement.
{"material": "monolayer GaSe on NbN(100)", "family": "contacts to monolayer semiconductors", "design": {"channel": "GaSe", "contact": "NbN", "face": null}, "system": "monolayer GaSe on NbN(100)", "channel": "GaSe", "contact": "NbN", "contact_structure": "rock salt", "contact_face": "(100)", "method": "One unstrained sheet on a slab of the contact, relaxed in r²SCAN+rVV10 by our DFT code, with 0.1 eV of Gaussian smearing, from a structure that the learned potential PET-MAD had chosen and relaxed. The free sheet's HSE06 band edges, with spin–orbit shifts from r²SCAN in VASP, are placed by the electrostatic potential at the sheet's innermost atoms. The values are the cells' weighted mean.", "check_against_measurements": {"summary": "Against published spectra of 18 monolayers on clean conductors (such as those of Bruix et al.), hole barriers were 0.20 eV off (root mean square, and 0.64 at worst), and the change from one channel to another 0.13 eV off, while three monolayer transistors' electron barriers (Xing et al. and Liu et al.) were 0.16 to 0.63 eV under the calculated ones. The change from one contact to another is much less sure: in those spectra it was 0.23 eV off, no better than predicting no change (0.20), and in devices, mostly of thicker flakes that were calculated as one sheet, it was 0.34 eV off against 0.42, a gain that rests on one laboratory's series, with only 5 of 14 large calculated changes measured at half their size or more. One more measured contact gave no result, as its relaxation didn't settle. A later comparison, with one spectrum each of MoSSe, WSSe, PtTe₂, phosphorene, arsenene and PbI₂ (such as that of Sakano et al.), was worse: their hole barriers were 0.38 eV off (0.73 for phosphorene), and a change of channel 0.41 eV, against 0.73 for predicting none. Beyond those, only the dichalcogenides of Mo and W, PtSe₂, InSe and GaSe were compared. The other properties, the metallic compounds and most of the other contacts weren't.", "properties": {"electron barrier": {"bar": "missed, with an error of 0.23 eV in a change of contact in spectra, against 0.20 for predicting no change, though it met the bar in devices and, over all the spectra, for a change of channel", "least_change_taken_as_resolved": "0.45 eV"}, "hole barrier": {"bar": "missed, with an error of 0.23 eV in a change of contact in spectra, against 0.20 for predicting no change, though it met the bar in devices and, over all the spectra, for a change of channel", "least_change_taken_as_resolved": "0.45 eV"}}, "failed": {"a barrier's change between two contacts, against spectra": "an error in a change of 0.23 eV, against a bar of 0.40 and 0.20 for predicting no change, though it beat that against devices"}}, "limits": "This is an ideal, clean and static contact to an undoped sheet, unlike a metal that is evaporated straight onto one. The free sheet's edges are moved rigidly, which leaves out the contact's screening of the gap and the mixing of their states. Barriers read from transistors can be far lower. Only pure Fe, Co and Ni have spin, and no charge density wave is looked for. The sheet can shift one thin slab's work function by up to about 0.3 eV.", "caution": "Some of these results are doubtful; see the notes after them.", "definitions": "The electron barrier is the sheet's conduction edge less the Fermi level, and the hole barrier the Fermi level less its valence edge. The spacing is between the two facing planes of atoms. The work of separation parts the two without letting either relax.", "free_sheet": {"structure": "GaSe type", "lattice_A": [3.75, 3.75], "ionisation_energy_eV": 6.312, "electron_affinity_eV": 3.324}, "values": {"electron_barrier_eV": 0.32, "hole_barrier_eV": 2.668, "work_function_of_slab_underside_eV": 3.151, "vacuum_level_change_on_adding_sheet_eV": 0.551, "rigid_work_of_separation_J_per_m2": 0.862, "spacing_between_outer_planes_A": 2.776}, "cells": [{"contact_thickness": "4 planes", "contact_strains": [0.0432, 0.0038], "area_A2": 60.9, "weight": 0.5, "values": {"electron_barrier_eV": 0.323, "hole_barrier_eV": 2.665, "work_function_of_slab_underside_eV": 3.199, "vacuum_level_change_on_adding_sheet_eV": 0.508, "rigid_work_of_separation_J_per_m2": 0.913, "spacing_between_outer_planes_A": 2.762}, "largest_force_eV_per_A": 0.023, "structure_from_learned_potential": {"cell_A": [[-0.0, 6.496, 0.0], [-9.376, -3.248, 0.0], [0.0, 0.0, 28.428]], "symbols": ["Ga", "Ga", "Se", "Se", "Ga", "Ga", "Se", "Se", "Ga", "Ga", "Se", "Se", "Ga", "Ga", "Se", "Se", "Ga", "Ga", "Se", "Se", "Nb", "Nb", "Nb", "Nb", "Nb", "Nb", "N", "N", "N", "N", "N", "N", "Nb", "Nb", "Nb", "Nb", "Nb", "Nb", "N", "N", "N", "N", "N", "N", "Nb", "Nb", "Nb", "Nb", "Nb", "Nb", "N", "N", "N", "N", "N", "N", "Nb", "Nb", "Nb", "Nb", "Nb", "Nb", "N", "N", "N", "N", "N", "N"], "positions_A": [[-8.735, 1.087, 20.247], [-8.714, 1.083, 17.784], [-8.764, 3.244, 21.422], [-8.81, 3.231, 16.569], [-5.001, 1.063, 20.248], [-4.992, 1.06, 17.795], [-5.01, 3.248, 21.371], [-5.052, 3.23, 16.636], [-6.91, 4.335, 20.245], [-6.922, 4.333, 17.781], [-6.879, 6.491, 21.423], [-6.825, 6.48, 16.567], [-1.268, 1.064, 20.248], [-1.269, 1.062, 17.793], [-1.257, 3.247, 21.375], [-1.201, 3.23, 16.628], [-3.133, 4.342, 20.225], [-3.126, 4.34, 17.754], [-3.133, 6.486, 21.428], [-3.13, 6.501, 16.547], [0.179, -0.074, 13.643], [-3.132, 0.082, 13.646], [-6.432, -0.073, 13.642], [-0.17, 3.176, 13.6], [-3.132, 3.184, 13.56], [-6.099, 3.178, 13.6], [-7.808, -1.696, 13.813], [-1.559, 1.552, 13.823], [-4.7, 1.558, 13.825], [-7.821, 1.552, 13.813], [-1.578, 4.858, 13.777], [-4.676, 4.853, 13.777], [-7.813, 1.624, 11.658], [-1.563, 4.872, 11.658], [-4.688, 4.872, 11.658], [-7.813, -1.624, 11.658], [-1.563, 1.624, 11.658], [-4.688, 1.624, 11.658], [-6.25, 3.248, 11.466], [0.0, 0.0, 11.466], [-3.125, 0.0, 11.466], [-6.25, 0.0, 11.466], [0.0, 3.248, 11.466], [-3.125, 3.248, 11.466], [-6.25, 0.0, 9.176], [0.0, 3.248, 9.176], [-3.125, 3.248, 9.176], [-6.25, 3.248, 9.176], [0.0, 0.0, 9.176], [-3.125, 0.0, 9.176], [-4.688, 1.624, 9.366], [-7.813, 1.624, 9.366], [-1.563, 4.872, 9.366], [-4.688, -1.624, 9.366], [-7.813, -1.624, 9.366], [-1.563, 1.624, 9.366], [-4.688, -1.624, 7.262], [-7.813, -1.624, 7.262], [-1.563, 1.624, 7.262], [-4.688, 1.624, 7.262], [-7.813, 1.624, 7.262], [-1.563, 4.872, 7.262], [-3.125, 0.0, 7.0], [-6.25, 0.0, 7.0], [0.0, 3.248, 7.0], [-3.125, 3.248, 7.0], [-6.25, 3.248, 7.0], [0.0, 6.496, 7.0]]}, "structure_after_dft": {"cell_A": [[-0.0, 6.496, 0.0], [-9.376, -3.248, 0.0], [0.0, 0.0, 28.428]], "symbols": ["Ga", "Ga", "Se", "Se", "Ga", "Ga", "Se", "Se", "Ga", "Ga", "Se", "Se", "Ga", "Ga", "Se", "Se", "Ga", "Ga", "Se", "Se", "Nb", "Nb", "Nb", "Nb", "Nb", "Nb", "N", "N", "N", "N", "N", "N", "Nb", "Nb", "Nb", "Nb", "Nb", "Nb", "N", "N", "N", "N", "N", "N", "Nb", "Nb", "Nb", "Nb", "Nb", "Nb", "N", "N", "N", "N", "N", "N", "Nb", "Nb", "Nb", "Nb", "Nb", "Nb", "N", "N", "N", "N", "N", "N"], "positions_A": [[-8.735, 1.204, 20.131], [-8.718, 1.127, 17.698], [-8.754, 3.368, 21.291], [-8.8, 3.293, 16.525], [-4.981, 1.187, 20.129], [-4.98, 1.11, 17.703], [-4.993, 3.362, 21.257], [-5.099, 3.251, 16.493], [-6.886, 4.45, 20.132], [-6.909, 4.375, 17.699], [-6.867, 6.616, 21.289], [-6.827, 6.542, 16.527], [-1.264, 1.187, 20.13], [-1.27, 1.11, 17.704], [-1.251, 3.363, 21.257], [-1.151, 3.25, 16.491], [-3.122, 4.452, 20.085], [-3.125, 4.303, 17.632], [-3.123, 6.609, 21.301], [-3.125, 6.509, 16.52], [0.251, 0.138, 13.675], [-3.127, -0.138, 13.667], [-6.496, 0.138, 13.674], [-0.29, 3.206, 13.672], [-3.131, 3.056, 13.615], [-5.972, 3.226, 13.673], [-7.773, -1.509, 13.836], [-1.562, 1.416, 13.856], [-4.696, 1.427, 13.859], [-7.848, 1.731, 13.835], [-1.616, 4.856, 13.81], [-4.635, 4.864, 13.815], [-7.813, 1.624, 11.675], [-1.563, 4.872, 11.675], [-4.688, 4.872, 11.675], [-7.813, -1.624, 11.675], [-1.563, 1.624, 11.675], [-4.688, 1.624, 11.675], [-6.25, 3.248, 11.517], [0.0, 0.0, 11.517], [-3.125, 0.0, 11.517], [-6.25, 0.0, 11.517], [0.0, 3.248, 11.517], [-3.125, 3.248, 11.517], [-6.25, 0.0, 9.259], [0.0, 3.248, 9.259], [-3.125, 3.248, 9.259], [-6.25, 3.248, 9.259], [0.0, 0.0, 9.259], [-3.125, 0.0, 9.259], [-4.688, 1.624, 9.413], [-7.813, 1.624, 9.413], [-1.563, 4.872, 9.413], [-4.688, -1.624, 9.413], [-7.813, -1.624, 9.413], [-1.563, 1.624, 9.413], [-4.688, -1.624, 7.32], [-7.813, -1.624, 7.32], [-1.563, 1.624, 7.32], [-4.688, 1.624, 7.32], [-7.813, 1.624, 7.32], [-1.563, 4.872, 7.32], [-3.125, 0.0, 7.006], [-6.25, 0.0, 7.006], [0.0, 3.248, 7.006], [-3.125, 3.248, 7.006], [-6.25, 3.248, 7.006], [0.0, 6.496, 7.006]]}}, {"contact_thickness": "5 planes", "contact_strains": [0.0432, 0.0038], "area_A2": 60.9, "weight": 0.5, "values": {"electron_barrier_eV": 0.316, "hole_barrier_eV": 2.672, "work_function_of_slab_underside_eV": 3.104, "vacuum_level_change_on_adding_sheet_eV": 0.594, "rigid_work_of_separation_J_per_m2": 0.811, "spacing_between_outer_planes_A": 2.789}, "largest_force_eV_per_A": 0.031, "structure_from_learned_potential": {"cell_A": [[-0.0, 6.496, 0.0], [-9.376, -3.248, 0.0], [0.0, 0.0, 30.603]], "symbols": ["Ga", "Ga", "Se", "Se", "Ga", "Ga", "Se", "Se", "Ga", "Ga", "Se", "Se", "Ga", "Ga", "Se", "Se", "Ga", "Ga", "Se", "Se", "Nb", "Nb", "Nb", "Nb", "Nb", "Nb", "N", "N", "N", "N", "N", "N", "Nb", "Nb", "Nb", "Nb", "Nb", "Nb", "N", "N", "N", "N", "N", "N", "Nb", "Nb", "Nb", "Nb", "Nb", "Nb", "N", "N", "N", "N", "N", "N", "Nb", "Nb", "Nb", "Nb", "Nb", "Nb", "N", "N", "N", "N", "N", "N", "Nb", "Nb", "Nb", "Nb", "Nb", "Nb", "N", "N", "N", "N", "N", "N"], "positions_A": [[-14.24, 1.092, 22.428], [-14.233, 1.087, 19.978], [-14.237, 3.28, 23.542], [-14.267, 3.253, 18.811], [-10.499, 1.103, 22.408], [-10.499, 1.096, 19.943], [-10.488, 3.278, 23.548], [-10.421, 3.265, 18.753], [-12.358, 4.372, 22.392], [-12.35, 4.371, 19.917], [-12.361, 6.518, 23.591], [-12.379, 6.54, 18.708], [-6.766, 1.116, 22.425], [-6.771, 1.106, 19.961], [-6.739, 3.273, 23.603], [-6.687, 3.249, 18.734], [-8.591, 4.362, 22.417], [-8.574, 4.352, 19.951], [-8.626, 6.522, 23.589], [-8.66, 6.499, 18.725], [-0.269, 0.02, 15.81], [-3.12, 0.001, 15.755], [-6.198, -0.034, 15.77], [0.277, 3.177, 15.828], [-3.096, 3.458, 15.826], [-6.355, 3.071, 15.821], [-7.788, -1.738, 15.935], [-1.578, 1.703, 15.922], [-4.672, 1.616, 15.929], [-7.813, 1.59, 15.96], [-1.555, 4.861, 15.965], [-4.705, 4.879, 15.949], [-7.813, 1.624, 13.725], [-1.563, 4.872, 13.725], [-4.688, 4.872, 13.725], [-7.813, -1.624, 13.725], [-1.563, 1.624, 13.725], [-4.688, 1.624, 13.725], [-6.25, 3.248, 13.774], [0.0, 0.0, 13.774], [-3.125, 0.0, 13.774], [-6.25, 0.0, 13.774], [0.0, 3.248, 13.774], [-3.125, 3.248, 13.774], [-6.25, 0.0, 11.647], [0.0, 3.248, 11.647], [-3.125, 3.248, 11.647], [-6.25, 3.248, 11.647], [0.0, 0.0, 11.647], [-3.125, 0.0, 11.647], [-4.688, 1.624, 11.448], [-7.813, 1.624, 11.448], [-1.563, 4.872, 11.448], [-4.688, -1.624, 11.448], [-7.813, -1.624, 11.448], [-1.563, 1.624, 11.448], [-4.688, -1.624, 9.182], [-7.813, -1.624, 9.182], [-1.563, 1.624, 9.182], [-4.688, 1.624, 9.182], [-7.813, 1.624, 9.182], [-1.563, 4.872, 9.182], [-3.125, 0.0, 9.403], [-6.25, 0.0, 9.403], [0.0, 3.248, 9.403], [-3.125, 3.248, 9.403], [-6.25, 3.248, 9.403], [0.0, 6.496, 9.403], [-3.125, 3.248, 7.276], [-6.25, 3.248, 7.276], [0.0, 0.0, 7.276], [-3.125, 0.0, 7.276], [-6.25, 0.0, 7.276], [0.0, 3.248, 7.276], [-1.563, 4.872, 7.0], [-4.688, -1.624, 7.0], [-7.813, -1.624, 7.0], [-1.563, 1.624, 7.0], [-4.688, 1.624, 7.0], [-7.813, 1.624, 7.0]]}, "structure_after_dft": {"cell_A": [[-0.0, 6.496, 0.0], [-9.376, -3.248, 0.0], [0.0, 0.0, 30.603]], "symbols": ["Ga", "Ga", "Se", "Se", "Ga", "Ga", "Se", "Se", "Ga", "Ga", "Se", "Se", "Ga", "Ga", "Se", "Se", "Ga", "Ga", "Se", "Se", "Nb", "Nb", "Nb", "Nb", "Nb", "Nb", "N", "N", "N", "N", "N", "N", "Nb", "Nb", "Nb", "Nb", "Nb", "Nb", "N", "N", "N", "N", "N", "N", "Nb", "Nb", "Nb", "Nb", "Nb", "Nb", "N", "N", "N", "N", "N", "N", "Nb", "Nb", "Nb", "Nb", "Nb", "Nb", "N", "N", "N", "N", "N", "N", "Nb", "Nb", "Nb", "Nb", "Nb", "Nb", "N", "N", "N", "N", "N", "N"], "positions_A": [[-14.021, 1.146, 22.35], [-14.028, 1.106, 19.926], [-14.006, 3.327, 23.468], [-14.024, 3.241, 18.717], [-10.28, 1.163, 22.343], [-10.296, 1.096, 19.914], [-10.263, 3.332, 23.492], [-10.206, 3.265, 18.737], [-12.123, 4.421, 22.318], [-12.139, 4.347, 19.876], [-12.142, 6.575, 23.509], [-12.184, 6.545, 18.728], [-6.524, 1.157, 22.336], [-6.527, 1.08, 19.896], [-6.51, 3.318, 23.521], [-6.492, 3.245, 18.734], [-8.369, 4.401, 22.353], [-8.37, 4.335, 19.926], [-8.396, 6.573, 23.495], [-8.456, 6.484, 18.738], [-0.238, 0.103, 15.864], [-3.138, 0.165, 15.808], [-6.252, -0.2, 15.806], [0.24, 3.15, 15.861], [-3.009, 3.491, 15.856], [-6.346, 3.018, 15.852], [-7.801, -1.823, 16.065], [-1.589, 1.811, 16.061], [-4.701, 1.661, 16.019], [-7.825, 1.554, 16.039], [-1.525, 4.937, 16.044], [-4.682, 4.808, 16.027], [-7.813, 1.624, 13.857], [-1.563, 4.872, 13.857], [-4.688, 4.872, 13.857], [-7.813, -1.624, 13.857], [-1.563, 1.624, 13.857], [-4.688, 1.624, 13.857], [-6.25, 3.248, 13.734], [0.0, 0.0, 13.734], [-3.125, 0.0, 13.734], [-6.25, 0.0, 13.734], [0.0, 3.248, 13.734], [-3.125, 3.248, 13.734], [-6.25, 0.0, 11.582], [0.0, 3.248, 11.582], [-3.125, 3.248, 11.582], [-6.25, 3.248, 11.582], [0.0, 0.0, 11.582], [-3.125, 0.0, 11.582], [-4.688, 1.624, 11.626], [-7.813, 1.624, 11.626], [-1.563, 4.872, 11.626], [-4.688, -1.624, 11.626], [-7.813, -1.624, 11.626], [-1.563, 1.624, 11.626], [-4.688, -1.624, 9.421], [-7.813, -1.624, 9.421], [-1.563, 1.624, 9.421], [-4.688, 1.624, 9.421], [-7.813, 1.624, 9.421], [-1.563, 4.872, 9.421], [-3.125, 0.0, 9.45], [-6.25, 0.0, 9.45], [0.0, 3.248, 9.45], [-3.125, 3.248, 9.45], [-6.25, 3.248, 9.45], [0.0, 6.496, 9.45], [-3.125, 3.248, 7.434], [-6.25, 3.248, 7.434], [0.0, 0.0, 7.434], [-3.125, 0.0, 7.434], [-6.25, 0.0, 7.434], [0.0, 3.248, 7.434], [-1.563, 4.872, 7.125], [-4.688, -1.624, 7.125], [-7.813, -1.624, 7.125], [-1.563, 1.624, 7.125], [-4.688, 1.624, 7.125], [-7.813, 1.624, 7.125]]}}], "notes_on_the_results": {"notes": ["some of the sheet's atoms lie about a bond's length from the contact's, so mixed states may lie in its gap"]}, "run_times": ["starting structure from the learned potential PET-MAD, 2 runs (68 to 80 atoms): 33 to 41 s each on 16 vCPUs (Intel Xeon).", "r²SCAN+rVV10 relaxation in our DFT code, 2 runs (68 to 80 atoms): 1,631 to 2,078 s each on 16 vCPUs (Intel Xeon).", "r²SCAN+rVV10 single point in our DFT code, 2 runs (68 to 80 atoms): 95 to 154 s each on 60 vCPUs (AMD EPYC).", "r²SCAN+rVV10 single points on the whole and its two parts in our DFT code, 2 runs (68 to 80 atoms): 95 to 336 s each on 16 vCPUs (AMD EPYC, Intel Xeon)."]}